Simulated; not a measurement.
{"formula": "La3Ga5SnO14", "space_group": "P321", "property": "vacancy", "of": {"defect": "La vacancy", "charge": 0}, "method": {"name": "r²SCAN supercell, relaxed in a fixed cell", "program": "dft", "known_error": "In 25 pure metals the vacancy's energy was 0.3 eV from the measured one on average and up to 1.1 eV off, and five vacancies other than O's in compounds with a gap were 0.2 to 1.1 eV too low; no alloy or metallic compound was checked, and of magnetic compounds only two oxides, whose O vacancies were 0.3 and 0.9 eV too high."}, "notes": ["Only the neutral defect was calculated, though in a crystal with a gap a charged one may cost less.", "The values leave out spin–orbit coupling.", "The remaining notes are on the crystal's structure and ground state.", "The gap in r²SCAN is typically 20 to 30% too narrow, by our tests."], "values": {"formation_energy_with_its_atom_put_in_its_element_eV": null, "element_as": null, "change_of_net_moment_muB": null}, "structure": {"cell": {"a": 8.281, "c": 5.167}, "sites": [["La", "3e", 0.4279, 0, 0], ["Ga", "2d", "1/3", "2/3", 0.4697], ["Ga", "3f", 0.7558, 0, 0.5], ["Sn", "1a", 0, 0, 0], ["O", "2d", "1/3", "2/3", 0.8191], ["O", "6g", 0.0828, 0.2266, 0.7585], ["O", "6g", 0.147, 0.6886, 0.3049]], "relaxed_in": "r²SCAN", "starting_structure": "a measured one from the Crystallography Open Database"}, "ground_state": {"method": "r²SCAN", "program": "dft", "energy_above_hull_meV_per_atom": 0, "magnetic_order": "none"}, "notes_on_the_results": {"notes": ["Its energy isn't settled. Of the 95 atoms over 5.1 Å away, it moves 1 by more than the 0.5 Å that is allowed. The largest such move is O's 0.55 Å, so the supercell may be too small for it, or the crystal unstable. In a supercell of 138 atoms that repeats every 10.3 Å, the calculation gave 14.51 eV for the vacancy, against double hcp La (space group P6_3/mmc). The cell's net moment changed by 1.00 μB. A lone vacancy's energy in this crystal may be very different, so nothing here counts as a value. A learned potential (PET-OMat) gave DFT its first guess. Eight further starting structures for DFT had a new bond between two of the vacancy's anions, or one anion moved into the empty site. One of the first kind gave the lowest form."]}, "run_times": {"this_property": ["The learned potential PET-OMat, relaxations of a supercell with a vacancy (137 atoms, 1 defect position): 4.2 min on 16 vCPUs (AMD EPYC).", "r²SCAN relaxation in a fixed cell, 21 runs (2×2×2 k-mesh): from 80 s (137 atoms, 7 steps) to 10 min (137 atoms, spin-polarised, 18 steps) on 16 vCPUs (AMD EPYC), summing to 1.8 h.", "r²SCAN single point, 29 runs: from 76 s (138 atoms, 12 k-points) to 3.8 min (137 atoms, 12 k-points, spin-polarised) on 16 vCPUs (AMD EPYC), summing to 69 min.", "r²SCAN single point, 2 runs (23 atoms): 21 s (48 k-points) and 26 s (72 k-points) on 4 vCPUs (AMD EPYC).", "Together these used 49 vCPU-hours.", "Its runs, timed or not, include those on the perfect crystal, but not any shared ones behind its element's energy."]}}